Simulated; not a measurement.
{"formula": "CsPd2F5", "space_group": "Imma", "property": "band gap", "method": {"name": "HSE06, without phonons or spin–orbit coupling", "program": "dft", "known_error": "In our one test on a magnet of a 4d or 5d metal HSE06's gap was about 2 eV wider than the measured one, and in 44 magnetic insulators of 3d metals it missed by 0.7 eV on average."}, "notes": ["HSE06's band edges were sought on its k-mesh, at points where the ground state's bands lie at or near their edges, and where its own levels pointed to a narrower gap. So a place that symmetry doesn't fix is usually taken from those bands, and is only rough.", "Excitations within a partly filled d shell can absorb light far below this gap.", "Coordinates of k are in the reciprocal axes of the conventional cell.", "The remaining notes are on the crystal's structure and ground state.", "r²SCAN can choose the wrong magnetic order, or give one to a crystal that really has none."], "values": {"band_gap_eV": 2.63, "gap_type": "indirect", "valence_top_at": "Γ", "conduction_bottom_at": "near k = (0.56, 0.39, 0.17)", "least_direct_gap_eV": 2.66, "least_direct_gap_at": "Γ"}, "structure": {"cell": {"a": 6.47, "b": 7.925, "c": 10.732}, "sites": [["Cs", "4e", 0, 0.25, 0.6105], ["Pd", "4a", 0, 0, 0], ["Pd", "4c", 0.25, 0.25, 0.25], ["F", "4e", 0, 0.25, 0.9174], ["F", "16j", 0.2542, 0.0736, 0.1204]], "relaxed_in": "r²SCAN", "starting_structure": "a measured one from the Crystallography Open Database"}, "ground_state": {"method": "r²SCAN", "program": "dft", "energy_above_hull_meV_per_atom": 0, "band_gap_eV": 0.94, "magnetic_order": "antiferromagnetic"}, "run_times": {"this_property": ["HSE06 single point with band energies (16 atoms, 32 k-points, bands at 1 k-point, spin-polarised): 70 s on 16 vCPUs (AMD EPYC)."]}}